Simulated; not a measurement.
{"formula": "SbH4PO4F6", "space_group": "C2/c", "property": "band gap", "method": {"name": "HSE06, without phonons or spin–orbit coupling, but for the values that name the coupling", "program": "dft", "known_error": "In our tests on crystals of molecules or rare-gas atoms, HSE06's gap was 2 to 4.6 eV narrower than our G₀W₀'s and 3.8 narrower than one measured band gap, though 0.3 above one edge of absorption."}, "notes": ["The change that spin–orbit coupling makes to the gap is from HSE06 made self-consistent with it.", "Coordinates of k are in the reciprocal axes of the conventional cell."], "structure": {"cell": {"a": 6.625, "b": 7.617, "c": 14.058, "beta": 95.48}, "sites": [["Sb", "4a", 0, 0, 0], ["H", "8f", 0.0454, 0.4519, 0.1059], ["H", "8f", 0.1995, 0.2085, 0.6925], ["P", "4e", 0, 0.3719, 0.25], ["O", "8f", 0.0144, 0.4981, 0.6667], ["O", "8f", 0.1807, 0.2454, 0.2687], ["F", "8f", 0.0162, 0.1096, 0.6225], ["F", "8f", 0.0873, 0.2127, 0.0592], ["F", "8f", 0.2271, 0.4398, 0.5128]], "relaxed_in": "r²SCAN+rVV10", "starting_structure": "a calculated one from the Materials Project"}, "values": {"band_gap_eV": 6.59, "gap_type": "indirect", "valence_top_at": "zone-boundary point k = (0, 1, 0)", "conduction_bottom_at": "Γ", "least_direct_gap_eV": 6.73, "least_direct_gap_at": "Γ", "band_gap_with_spin_orbit_eV": 6.59, "least_direct_gap_with_spin_orbit_eV": 6.73}, "ground_state": {"method": "r²SCAN+rVV10", "program": "dft", "energy_above_hull_meV_per_atom": 0, "band_gap_eV": 5.26, "band_gap_with_spin_orbit_eV": 5.27, "magnetic_order": "none"}, "run_times": {"this_property": ["HSE06 single point with band energies, 2 runs (32 atoms): 11 s (15 k-points, bands at 1 k-point) and 12 s (16 k-points, bands at 3 k-points) on 16 vCPUs (AMD EPYC).", "HSE06+SOC single point with band energies (32 atoms, 15 k-points, bands at 1 k-point): 83 s on 32 vCPUs (Intel Xeon).", "Together these used 50 vCPU-minutes."]}}